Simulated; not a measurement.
{"material": "amorphous Ge₀.₈Ta₀.₂O₂.₁ on 4H-SiC", "family": "amorphous insulators on GaN and silicon carbide", "design": {"channel": "4H-SiC", "host": "Ge", "guest": "Ta", "share": 0.2, "nitrogen": 0}, "what": "one periodic stack of amorphous Ge₀.₈Ta₀.₂O₂.₁ and 4H-SiC(0001), with two interfaces", "formula": "Ta6C120Ge24H24O75Si120", "method": "Quenched from the melt with the learned potential PET-MAD, and partly relaxed in r²SCAN with the channel's inner planes held. The barriers use this stack's line-up, HSE06 edges for the channel, and dielectric-dependent PBE0 edges for the vibrating glass. The channel is two mirrored halves, whose backs are capped with hydrogen and face each other across a gap.", "check_against_measurements": {"summary": "Barriers for holes were compared with 18 photoemission values from three groups, mostly of simple oxides on GaN. A change of insulator within one group's values was 0.63 eV off, against 1.03 eV for predicting no change, but among the metal oxides alone it was hardly better than predicting no change. Barriers for electrons failed the same check (1.6 eV off, no better than no change), and oxynitrides, the interface's own dipole and the other properties are unchecked.", "properties": {"barrier for holes": {"bar": "missed, with an error in a change of 0.63 eV, where 0.5 was allowed and predicting no change gives 1.03", "least_change_taken_as_resolved": "0.65 eV"}}, "failed": {"barrier for electrons": "an error in a change of 1.63 eV, against a bar of 0.50 and 1.60 for predicting no change"}}, "known_limit": "Against 12 measured cases on GaN and SiC, ten of this method's conduction edges were within about 0.8 eV, as often high as low. MgO's was about 3 eV too low, and that of an oxide of Al and Ti 1.5 eV too high. So a change in the barrier for electrons between insulators was no better than predicting none.", "caveats": ["By our own rule, a cell is partly crystallised if its cations' strongest Bragg peak is over half a perfect crystal's. Glassy ones have 0.15 to 0.4 of it, and some lie between.", "The hybrid's gaps of these glasses can miss those of real films by about 2 eV either way. Silica's is 9.9 eV against a measured 8.9 (Afanas'ev and Stesmans, 2000), and MgO's barriers on GaN are 2.3 eV for holes and 0.1 for electrons, against a measured 1.2 and 2.8 (Supardan and colleagues, 2019)."], "quench_ps": 14.1, "partly_crystallised": false, "strongest_bragg_peak_of_the_cations": 0.277, "barriers_ev": {"electrons": 0.381, "holes": 3.227}, "r2scan_gap_at_one_k_point_ev": 2.523, "largest_force_left_ev_angstrom": 0.051, "structure_from_learned_potential": {"lattice_angstrom": [[9.228, 5.328, 0.0], [-9.228, 5.328, 0.0], [0.0, 0.0, 44.492]], "sites_fractional": [["Si", 0.9963, 0.4988, 0.6159], ["Si", 0.1616, 0.8316, 0.6179], ["Si", 0.999, 0.0031, 0.6155], ["Si", 0.1638, 0.3364, 0.6161], ["Si", 0.3318, 0.6619, 0.6177], ["Si", 0.3369, 0.1736, 0.6168], ["Si", 0.4957, 0.4987, 0.6139], ["Si", 0.6671, 0.8344, 0.6162], ["Si", 0.4952, 0.9991, 0.6179], ["Si", 0.6658, 0.3347, 0.6141], ["Si", 0.8319, 0.6643, 0.6155], ["Si", 0.8308, 0.1654, 0.6159], ["C", 0.1662, 0.6669, 0.6034], ["C", 0.3297, 0.0003, 0.6036], ["C", 0.1674, 0.1696, 0.6027], ["C", 0.33, 0.4998, 0.6007], ["C", 0.4975, 0.8328, 0.6037], ["C", 0.5003, 0.3346, 0.6004], ["C", 0.6656, 0.6672, 0.6021], ["C", 0.8318, 0.0003, 0.6009], ["C", 0.6628, 0.1643, 0.6026], ["C", 0.8327, 0.4999, 0.6004], ["C", 0.9984, 0.8342, 0.6025], ["C", 0.9962, 0.3325, 0.6018], ["Si", 0.1668, 0.6668, 0.5602], ["Si", 0.3325, 0.9998, 0.5603], ["Si", 0.1671, 0.1674, 0.5598], ["Si", 0.3323, 0.5001, 0.559], ["Si", 0.4993, 0.8332, 0.5602], ["Si", 0.4998, 0.3333, 0.5587], ["Si", 0.6667, 0.667, 0.5595], ["Si", 0.8331, 0.0, 0.5591], ["Si", 0.6657, 0.1657, 0.5597], ["Si", 0.8334, 0.5, 0.5588], ["Si", 1.0, 0.8335, 0.5597], ["Si", 0.9993, 0.3331, 0.5595], ["C", 0.1667, 0.5, 0.5453], ["C", 0.3333, 0.8333, 0.5453], ["C", 0.1667, 1.0, 0.5453], ["C", 0.3333, 0.3333, 0.5453], ["C", 0.5, 0.6667, 0.5453], ["C", 0.5, 0.1667, 0.5453], ["C", 0.6667, 0.5, 0.5453], ["C", 0.8333, 0.8333, 0.5453], ["C", 0.6667, 1.0, 0.5453], ["C", 0.8333, 0.3333, 0.5453], ["C", 0.0, 0.6667, 0.5453], ["C", 0.0, 0.1667, 0.5453], ["Si", 0.1667, 0.5, 0.5028], ["Si", 0.3333, 0.8333, 0.5028], ["Si", 0.1667, 1.0, 0.5028], ["Si", 0.3333, 0.3333, 0.5028], ["Si", 0.5, 0.6667, 0.5028], ["Si", 0.5, 0.1667, 0.5028], ["Si", 0.6667, 0.5, 0.5028], ["Si", 0.8333, 0.8333, 0.5028], ["Si", 0.6667, 1.0, 0.5028], ["Si", 0.8333, 0.3333, 0.5028], ["Si", 0.0, 0.6667, 0.5028], ["Si", 0.0, 0.1667, 0.5028], ["C", 0.1667, 0.6667, 0.4886], ["C", 0.3333, 0.0, 0.4886], ["C", 0.1667, 0.1667, 0.4886], ["C", 0.3333, 0.5, 0.4886], ["C", 0.5, 0.8333, 0.4886], ["C", 0.5, 0.3333, 0.4886], ["C", 0.6667, 0.6667, 0.4886], ["C", 0.8333, 0.0, 0.4886], ["C", 0.6667, 0.1667, 0.4886], ["C", 0.8333, 0.5, 0.4886], ["C", 0.0, 0.8333, 0.4886], ["C", 0.0, 0.3333, 0.4886], ["Si", 0.1667, 0.6667, 0.4462], ["Si", 0.3333, 0.0, 0.4462], ["Si", 0.1667, 0.1667, 0.4462], ["Si", 0.3333, 0.5, 0.4462], ["Si", 0.5, 0.8333, 0.4462], ["Si", 0.5, 0.3333, 0.4462], ["Si", 0.6667, 0.6667, 0.4462], ["Si", 0.8333, 0.0, 0.4462], ["Si", 0.6667, 0.1667, 0.4462], ["Si", 0.8333, 0.5, 0.4462], ["Si", 0.0, 0.8333, 0.4462], ["Si", 0.0, 0.3333, 0.4462], ["C", 1.0, 0.5, 0.4321], ["C", 0.1667, 0.8333, 0.4321], ["C", 0.0, 0.0, 0.4321], ["C", 0.1667, 0.3333, 0.4321], ["C", 0.3333, 0.6667, 0.4321], ["C", 0.3333, 0.1667, 0.4321], ["C", 0.5, 0.5, 0.4321], ["C", 0.6667, 0.8333, 0.4321], ["C", 0.5, 1.0, 0.4321], ["C", 0.6667, 0.3333, 0.4321], ["C", 0.8333, 0.6667, 0.4321], ["C", 0.8333, 0.1667, 0.4321], ["Si", 1.0, 0.5, 0.3896], ["Si", 0.1667, 0.8333, 0.3896], ["Si", 0.0, 0.0, 0.3896], ["Si", 0.1667, 0.3333, 0.3896], ["Si", 0.3333, 0.6667, 0.3896], ["Si", 0.3333, 0.1667, 0.3896], ["Si", 0.5, 0.5, 0.3896], ["Si", 0.6667, 0.8333, 0.3896], ["Si", 0.5, 1.0, 0.3896], ["Si", 0.6667, 0.3333, 0.3896], ["Si", 0.8333, 0.6667, 0.3896], ["Si", 0.8333, 0.1667, 0.3896], ["C", 0.1667, 0.6667, 0.3754], ["C", 0.3333, 0.0, 0.3754], ["C", 0.1667, 0.1667, 0.3754], ["C", 0.3333, 0.5, 0.3754], ["C", 0.5, 0.8333, 0.3754], ["C", 0.5, 0.3333, 0.3754], ["C", 0.6667, 0.6667, 0.3754], ["C", 0.8333, 0.0, 0.3754], ["C", 0.6667, 0.1667, 0.3754], ["C", 0.8333, 0.5, 0.3754], ["C", 0.0, 0.8333, 0.3754], ["C", 0.0, 0.3333, 0.3754], ["H", 0.1667, 0.6667, 0.3513], ["H", 0.3333, 0.0, 0.3513], ["H", 0.1667, 0.1667, 0.3513], ["H", 0.3333, 0.5, 0.3513], ["H", 0.5, 0.8333, 0.3513], ["H", 0.5, 0.3333, 0.3513], ["H", 0.6667, 0.6667, 0.3513], ["H", 0.8333, 0.0, 0.3513], ["H", 0.6667, 0.1667, 0.3513], ["H", 0.8333, 0.5, 0.3513], ["H", 0.0, 0.8333, 0.3513], ["H", 0.0, 0.3333, 0.3513], ["Si", 0.0031, 0.5075, 0.9985], ["Si", 0.171, 0.84, 0.0017], ["Si", 0.001, 0.9998, 0.0002], ["Si", 0.1677, 0.3365, 0.9999], ["Si", 0.336, 0.6703, 0.0], ["Si", 0.3345, 0.1741, 0.9983], ["Si", 0.4977, 0.5001, 0.9988], ["Si", 0.6668, 0.8347, 0.0008], ["Si", 0.5019, 0.001, 0.0006], ["Si", 0.6663, 0.3326, 0.9996], ["Si", 0.8337, 0.669, 0.0012], ["Si", 0.839, 0.17, 0.001], ["C", 0.1695, 0.6705, 0.0139], ["C", 0.3377, 0.0075, 0.0138], ["C", 0.1657, 0.168, 0.0138], ["C", 0.3336, 0.5024, 0.0138], ["C", 0.5009, 0.8347, 0.0152], ["C", 0.5017, 0.3365, 0.0137], ["C", 0.6651, 0.6663, 0.0136], ["C", 0.8352, 0.0002, 0.0143], ["C", 0.6693, 0.1678, 0.0139], ["C", 0.8338, 0.5009, 0.0134], ["C", 0.0011, 0.8352, 0.0153], ["C", 0.0033, 0.3404, 0.0139], ["Si", 0.1671, 0.6668, 0.0564], ["Si", 0.3343, 0.0019, 0.0564], ["Si", 0.1665, 0.1667, 0.0563], ["Si", 0.3334, 0.5004, 0.0563], ["Si", 0.4999, 0.8334, 0.057], ["Si", 0.5002, 0.3339, 0.0561], ["Si", 0.6658, 0.6661, 0.0564], ["Si", 0.8338, 0.9999, 0.0567], ["Si", 0.6669, 0.1668, 0.0565], ["Si", 0.8335, 0.4999, 0.0562], ["Si", 0.0001, 0.8339, 0.0571], ["Si", 0.0009, 0.3351, 0.0564], ["C", 0.1667, 0.5, 0.0706], ["C", 0.3333, 0.8333, 0.0706], ["C", 0.1667, 1.0, 0.0706], ["C", 0.3333, 0.3333, 0.0706], ["C", 0.5, 0.6667, 0.0706], ["C", 0.5, 0.1667, 0.0706], ["C", 0.6667, 0.5, 0.0706], ["C", 0.8333, 0.8333, 0.0706], ["C", 0.6667, 1.0, 0.0706], ["C", 0.8333, 0.3333, 0.0706], ["C", 0.0, 0.6667, 0.0706], ["C", 0.0, 0.1667, 0.0706], ["Si", 0.1667, 0.5, 0.1132], ["Si", 0.3333, 0.8333, 0.1132], ["Si", 0.1667, 1.0, 0.1132], ["Si", 0.3333, 0.3333, 0.1132], ["Si", 0.5, 0.6667, 0.1132], ["Si", 0.5, 0.1667, 0.1132], ["Si", 0.6667, 0.5, 0.1132], ["Si", 0.8333, 0.8333, 0.1132], ["Si", 0.6667, 1.0, 0.1132], ["Si", 0.8333, 0.3333, 0.1132], ["Si", 0.0, 0.6667, 0.1132], ["Si", 0.0, 0.1667, 0.1132], ["C", 0.1667, 0.6667, 0.1274], ["C", 0.3333, 0.0, 0.1274], ["C", 0.1667, 0.1667, 0.1274], ["C", 0.3333, 0.5, 0.1274], ["C", 0.5, 0.8333, 0.1274], ["C", 0.5, 0.3333, 0.1274], ["C", 0.6667, 0.6667, 0.1274], ["C", 0.8333, 0.0, 0.1274], ["C", 0.6667, 0.1667, 0.1274], ["C", 0.8333, 0.5, 0.1274], ["C", 0.0, 0.8333, 0.1274], ["C", 0.0, 0.3333, 0.1274], ["Si", 0.1667, 0.6667, 0.1698], ["Si", 0.3333, 0.0, 0.1698], ["Si", 0.1667, 0.1667, 0.1698], ["Si", 0.3333, 0.5, 0.1698], ["Si", 0.5, 0.8333, 0.1698], ["Si", 0.5, 0.3333, 0.1698], ["Si", 0.6667, 0.6667, 0.1698], ["Si", 0.8333, 0.0, 0.1698], ["Si", 0.6667, 0.1667, 0.1698], ["Si", 0.8333, 0.5, 0.1698], ["Si", 0.0, 0.8333, 0.1698], ["Si", 0.0, 0.3333, 0.1698], ["C", 1.0, 0.5, 0.1838], ["C", 0.1667, 0.8333, 0.1838], ["C", 0.0, 0.0, 0.1838], ["C", 0.1667, 0.3333, 0.1838], ["C", 0.3333, 0.6667, 0.1838], ["C", 0.3333, 0.1667, 0.1838], ["C", 0.5, 0.5, 0.1838], ["C", 0.6667, 0.8333, 0.1838], ["C", 0.5, 1.0, 0.1838], ["C", 0.6667, 0.3333, 0.1838], ["C", 0.8333, 0.6667, 0.1838], ["C", 0.8333, 0.1667, 0.1838], ["Si", 1.0, 0.5, 0.2264], ["Si", 0.1667, 0.8333, 0.2264], ["Si", 0.0, 0.0, 0.2264], ["Si", 0.1667, 0.3333, 0.2264], ["Si", 0.3333, 0.6667, 0.2264], ["Si", 0.3333, 0.1667, 0.2264], ["Si", 0.5, 0.5, 0.2264], ["Si", 0.6667, 0.8333, 0.2264], ["Si", 0.5, 1.0, 0.2264], ["Si", 0.6667, 0.3333, 0.2264], ["Si", 0.8333, 0.6667, 0.2264], ["Si", 0.8333, 0.1667, 0.2264], ["C", 0.1667, 0.6667, 0.2405], ["C", 0.3333, 0.0, 0.2405], ["C", 0.1667, 0.1667, 0.2405], ["C", 0.3333, 0.5, 0.2405], ["C", 0.5, 0.8333, 0.2405], ["C", 0.5, 0.3333, 0.2405], ["C", 0.6667, 0.6667, 0.2405], ["C", 0.8333, 0.0, 0.2405], ["C", 0.6667, 0.1667, 0.2405], ["C", 0.8333, 0.5, 0.2405], ["C", 0.0, 0.8333, 0.2405], ["C", 0.0, 0.3333, 0.2405], ["H", 0.1667, 0.6667, 0.2646], ["H", 0.3333, 0.0, 0.2646], ["H", 0.1667, 0.1667, 0.2646], ["H", 0.3333, 0.5, 0.2646], ["H", 0.5, 0.8333, 0.2646], ["H", 0.5, 0.3333, 0.2646], ["H", 0.6667, 0.6667, 0.2646], ["H", 0.8333, 0.0, 0.2646], ["H", 0.6667, 0.1667, 0.2646], ["H", 0.8333, 0.5, 0.2646], ["H", 0.0, 0.8333, 0.2646], ["H", 0.0, 0.3333, 0.2646], ["O", 0.6831, 0.8471, 0.6531], ["O", 0.8434, 0.0455, 0.9128], ["O", 1.0, 0.9855, 0.9618], ["Ta", 0.4553, 0.0231, 0.696], ["O", 0.628, 0.6548, 0.8627], ["O", 0.0959, 0.2904, 0.7653], ["Ge", 0.779, 0.7198, 0.7852], ["O", 0.3835, 0.4269, 0.8346], ["O", 0.8096, 0.2731, 0.7611], ["Ge", 0.9885, 0.496, 0.8467], ["O", 0.6066, 0.3826, 0.857], ["Ta", 0.0684, 0.8022, 0.8261], ["O", 0.4993, 0.0906, 0.7569], ["O", 0.0178, 0.7432, 0.9162], ["Ge", 0.1179, 0.1043, 0.8472], ["O", 0.4658, 0.217, 0.809], ["O", 0.8283, 0.997, 0.7074], ["O", 0.1568, 0.3494, 0.6526], ["O", 0.1149, 0.6442, 0.824], ["Ge", 0.8257, 0.4931, 0.6685], ["O", 0.2303, 0.5435, 0.7099], ["O", 0.6716, 0.9537, 0.7609], ["O", 0.6656, 0.323, 0.9633], ["O", 0.4883, 0.3105, 0.9138], ["O", 0.2918, 0.1665, 0.8619], ["O", 0.3776, 0.4893, 0.8989], ["Ge", 0.6819, 0.0236, 0.8975], ["O", 0.1653, 0.2072, 0.9158], ["Ge", 0.1381, 0.1556, 0.7709], ["O", 0.8345, 0.4488, 0.7065], ["O", 0.9968, 0.3604, 0.9175], ["O", 0.8276, 0.1133, 0.807], ["O", 0.0261, 0.1914, 0.8585], ["O", 0.3597, 0.1955, 0.653], ["O", 0.7561, 0.7348, 0.747], ["O", 0.6267, 0.5021, 0.694], ["Ge", 0.3393, 0.768, 0.8151], ["O", 0.1693, 0.3332, 0.963], ["Ge", 0.2832, 0.4866, 0.6768], ["Ge", 0.4316, 0.5657, 0.8621], ["O", 0.8646, 0.1737, 0.9653], ["O", 0.6536, 0.1067, 0.7093], ["O", 0.9782, 0.4931, 0.6526], ["O", 0.349, 0.6847, 0.9627], ["O", 0.8264, 0.1507, 0.6529], ["O", 0.9455, 0.8307, 0.6974], ["O", 0.0611, 0.5288, 0.7602], ["O", 0.0162, 0.9977, 0.7526], ["O", 0.9654, 0.7782, 0.7911], ["O", 0.3345, 0.3806, 0.6985], ["Ge", 0.0062, 0.8265, 0.9487], ["O", 0.2675, 0.8949, 0.8193], ["O", 0.9955, 0.3732, 0.8166], ["O", 0.3263, 0.7218, 0.7764], ["Ge", 0.871, 0.191, 0.843], ["O", 0.6709, 0.3454, 0.6511], ["Ge", 0.6605, 0.3999, 0.7197], ["Ta", 0.9856, 0.5431, 0.9186], ["O", 0.5198, 0.9159, 0.8167], ["O", 0.1664, 0.8514, 0.9653], ["O", 0.4841, 0.9982, 0.6552], ["O", 0.356, 0.6639, 0.8459], ["O", 0.8363, 0.649, 0.652], ["O", 0.035, 0.9159, 0.8545], ["O", 0.7909, 0.4558, 0.9113], ["Ge", 0.4345, 0.2948, 0.8401], ["O", 0.8494, 0.3277, 0.861], ["O", 0.3336, 0.1986, 0.9625], ["O", 0.0812, 0.5748, 0.8813], ["O", 0.6556, 0.8348, 0.9641], ["O", 0.4763, 0.4898, 0.9622], ["Ge", 0.7041, 0.5619, 0.8444], ["O", 0.5013, 0.9863, 0.9638], ["O", 0.8456, 0.6847, 0.9645], ["O", 0.2689, 0.0102, 0.7017], ["Ge", 0.676, 0.9428, 0.8004], ["O", 0.3332, 0.6457, 0.6545], ["Ta", 0.3515, 0.3486, 0.9318], ["Ge", 0.4574, 0.3517, 0.6774], ["O", 0.3888, 0.847, 0.7159], ["O", 0.7167, 0.0362, 0.8596], ["Ge", 0.6371, 0.2979, 0.9247], ["Ge", 0.6715, 0.1073, 0.748], ["Ta", 0.2264, 0.6705, 0.7375], ["O", 0.8942, 0.6162, 0.8471], ["O", 0.1036, 0.7265, 0.7192], ["Ge", 0.8846, 0.8912, 0.727], ["O", 0.9907, 0.0116, 0.6523], ["O", 0.4737, 0.4881, 0.65], ["O", 0.1339, 0.0974, 0.8079], ["O", 0.0111, 0.5301, 0.9617], ["Ge", 0.5052, 0.8359, 0.9478], ["Ge", 0.4687, 0.2282, 0.7704], ["Ge", 0.8338, 0.0021, 0.6683], ["O", 0.5334, 0.8555, 0.9093], ["Ge", 0.9854, 0.3594, 0.7764], ["O", 0.3109, 0.2168, 0.7567], ["Ge", 0.1153, 0.8507, 0.6917], ["Ta", 0.9979, 0.2033, 0.9328], ["O", 0.5083, 0.2391, 0.7031], ["O", 0.6325, 0.1467, 0.9107], ["O", 0.6187, 0.3926, 0.7574], ["O", 0.1508, 0.821, 0.6547], ["O", 0.686, 0.5563, 0.8048], ["O", 0.7344, 0.8217, 0.8088]]}, "structure_after_r2scan": {"lattice_angstrom": [[9.228, 5.328, 0.0], [-9.228, 5.328, 0.0], [0.0, 0.0, 44.492]], "sites_fractional": [["Si", 0.9967, 0.4966, 0.6154], ["Si", 0.1619, 0.829, 0.6176], ["Si", 0.9989, 0.0003, 0.6153], ["Si", 0.1629, 0.3339, 0.6155], ["Si", 0.3321, 0.6601, 0.6171], ["Si", 0.3362, 0.1695, 0.6163], ["Si", 0.4935, 0.4958, 0.6141], ["Si", 0.6662, 0.8319, 0.6159], ["Si", 0.4957, 0.9964, 0.6172], ["Si", 0.6652, 0.3327, 0.614], ["Si", 0.8312, 0.6624, 0.6155], ["Si", 0.831, 0.163, 0.6158], ["C", 0.1661, 0.6647, 0.6032], ["C", 0.3297, 0.9974, 0.6034], ["C", 0.1672, 0.167, 0.6026], ["C", 0.3298, 0.4978, 0.6004], ["C", 0.4976, 0.8309, 0.6032], ["C", 0.4997, 0.3328, 0.6006], ["C", 0.6641, 0.6641, 0.6024], ["C", 0.8318, 0.9981, 0.6009], ["C", 0.6632, 0.163, 0.6027], ["C", 0.8324, 0.4983, 0.6004], ["C", 0.9981, 0.8318, 0.6026], ["C", 0.9956, 0.3302, 0.6016], ["Si", 0.1668, 0.6664, 0.56], ["Si", 0.3324, 0.9992, 0.5601], ["Si", 0.167, 0.1669, 0.5597], ["Si", 0.3324, 0.4997, 0.5589], ["Si", 0.4993, 0.8328, 0.56], ["Si", 0.4998, 0.3332, 0.5588], ["Si", 0.6663, 0.6663, 0.5595], ["Si", 0.8331, 0.9997, 0.5591], ["Si", 0.6659, 0.1656, 0.5596], ["Si", 0.8333, 0.4998, 0.5588], ["Si", 0.9998, 0.833, 0.5597], ["Si", 0.999, 0.3326, 0.5593], ["C", 0.1667, 0.5, 0.5453], ["C", 0.3333, 0.8333, 0.5453], ["C", 0.1667, 1.0, 0.5453], ["C", 0.3333, 0.3333, 0.5453], ["C", 0.5, 0.6667, 0.5453], ["C", 0.5, 0.1667, 0.5453], ["C", 0.6667, 0.5, 0.5453], ["C", 0.8333, 0.8333, 0.5453], ["C", 0.6667, 1.0, 0.5453], ["C", 0.8333, 0.3333, 0.5453], ["C", 0.0, 0.6667, 0.5453], ["C", 0.0, 0.1667, 0.5453], ["Si", 0.1667, 0.5, 0.5028], ["Si", 0.3333, 0.8333, 0.5028], ["Si", 0.1667, 1.0, 0.5028], ["Si", 0.3333, 0.3333, 0.5028], ["Si", 0.5, 0.6667, 0.5028], ["Si", 0.5, 0.1667, 0.5028], ["Si", 0.6667, 0.5, 0.5028], ["Si", 0.8333, 0.8333, 0.5028], ["Si", 0.6667, 1.0, 0.5028], ["Si", 0.8333, 0.3333, 0.5028], ["Si", 0.0, 0.6667, 0.5028], ["Si", 0.0, 0.1667, 0.5028], ["C", 0.1667, 0.6667, 0.4886], ["C", 0.3333, 0.0, 0.4886], ["C", 0.1667, 0.1667, 0.4886], ["C", 0.3333, 0.5, 0.4886], ["C", 0.5, 0.8333, 0.4886], ["C", 0.5, 0.3333, 0.4886], ["C", 0.6667, 0.6667, 0.4886], ["C", 0.8333, 0.0, 0.4886], ["C", 0.6667, 0.1667, 0.4886], ["C", 0.8333, 0.5, 0.4886], ["C", 0.0, 0.8333, 0.4886], ["C", 0.0, 0.3333, 0.4886], ["Si", 0.1667, 0.6667, 0.4462], ["Si", 0.3333, 0.0, 0.4462], ["Si", 0.1667, 0.1667, 0.4462], ["Si", 0.3333, 0.5, 0.4462], ["Si", 0.5, 0.8333, 0.4462], ["Si", 0.5, 0.3333, 0.4462], ["Si", 0.6667, 0.6667, 0.4462], ["Si", 0.8333, 0.0, 0.4462], ["Si", 0.6667, 0.1667, 0.4462], ["Si", 0.8333, 0.5, 0.4462], ["Si", 0.0, 0.8333, 0.4462], ["Si", 0.0, 0.3333, 0.4462], ["C", 1.0, 0.5, 0.4321], ["C", 0.1667, 0.8333, 0.4321], ["C", 0.0, 0.0, 0.4321], ["C", 0.1667, 0.3333, 0.4321], ["C", 0.3333, 0.6667, 0.4321], ["C", 0.3333, 0.1667, 0.4321], ["C", 0.5, 0.5, 0.4321], ["C", 0.6667, 0.8333, 0.4321], ["C", 0.5, 1.0, 0.4321], ["C", 0.6667, 0.3333, 0.4321], ["C", 0.8333, 0.6667, 0.4321], ["C", 0.8333, 0.1667, 0.4321], ["Si", 1.0, 0.5, 0.3896], ["Si", 0.1667, 0.8333, 0.3896], ["Si", 0.0, 0.0, 0.3896], ["Si", 0.1667, 0.3333, 0.3896], ["Si", 0.3333, 0.6667, 0.3896], ["Si", 0.3333, 0.1667, 0.3896], ["Si", 0.5, 0.5, 0.3896], ["Si", 0.6667, 0.8333, 0.3896], ["Si", 0.5, 1.0, 0.3896], ["Si", 0.6667, 0.3333, 0.3896], ["Si", 0.8333, 0.6667, 0.3896], ["Si", 0.8333, 0.1667, 0.3896], ["C", 0.1667, 0.6667, 0.3754], ["C", 0.3333, 0.0, 0.3754], ["C", 0.1667, 0.1667, 0.3754], ["C", 0.3333, 0.5, 0.3754], ["C", 0.5, 0.8333, 0.3754], ["C", 0.5, 0.3333, 0.3754], ["C", 0.6667, 0.6667, 0.3754], ["C", 0.8333, 0.0, 0.3754], ["C", 0.6667, 0.1667, 0.3754], ["C", 0.8333, 0.5, 0.3754], ["C", 0.0, 0.8333, 0.3754], ["C", 0.0, 0.3333, 0.3754], ["H", 0.1667, 0.6667, 0.3513], ["H", 0.3333, 0.0, 0.3513], ["H", 0.1667, 0.1667, 0.3513], ["H", 0.3333, 0.5, 0.3513], ["H", 0.5, 0.8333, 0.3513], ["H", 0.5, 0.3333, 0.3513], ["H", 0.6667, 0.6667, 0.3513], ["H", 0.8333, 0.0, 0.3513], ["H", 0.6667, 0.1667, 0.3513], ["H", 0.8333, 0.5, 0.3513], ["H", 0.0, 0.8333, 0.3513], ["H", 0.0, 0.3333, 0.3513], ["Si", 0.0028, 0.5059, 0.999], ["Si", 0.1706, 0.8384, 0.0016], ["Si", 0.001, 0.9988, 0.0003], ["Si", 0.1682, 0.3354, 0.0001], ["Si", 0.3357, 0.6695, 1.0], ["Si", 0.3349, 0.1721, 0.9987], ["Si", 0.4981, 0.4994, 0.999], ["Si", 0.6671, 0.834, 0.0009], ["Si", 0.5022, 0.0005, 0.0005], ["Si", 0.6669, 0.3317, 0.9996], ["Si", 0.8332, 0.6679, 0.0011], ["Si", 0.8388, 0.1687, 0.0009], ["C", 0.1694, 0.6696, 0.0138], ["C", 0.3374, 0.0057, 0.0137], ["C", 0.1662, 0.1671, 0.0137], ["C", 0.3338, 0.5019, 0.0137], ["C", 0.5009, 0.8341, 0.0151], ["C", 0.5021, 0.3353, 0.0137], ["C", 0.6653, 0.6659, 0.0136], ["C", 0.8352, 0.9996, 0.0143], ["C", 0.6695, 0.1671, 0.0138], ["C", 0.8336, 0.5001, 0.0134], ["C", 0.0011, 0.8342, 0.0152], ["C", 0.0032, 0.3389, 0.0138], ["Si", 0.1671, 0.6667, 0.0564], ["Si", 0.3343, 0.0016, 0.0564], ["Si", 0.1664, 0.1664, 0.0563], ["Si", 0.3333, 0.5004, 0.0563], ["Si", 0.4999, 0.8332, 0.0569], ["Si", 0.5003, 0.3337, 0.0562], ["Si", 0.6658, 0.6659, 0.0564], ["Si", 0.8338, 0.9996, 0.0567], ["Si", 0.667, 0.1666, 0.0564], ["Si", 0.8332, 0.4996, 0.0562], ["Si", 0.0, 0.8337, 0.0571], ["Si", 0.0008, 0.3349, 0.0564], ["C", 0.1667, 0.5, 0.0706], ["C", 0.3333, 0.8333, 0.0706], ["C", 0.1667, 1.0, 0.0706], ["C", 0.3333, 0.3333, 0.0706], ["C", 0.5, 0.6667, 0.0706], ["C", 0.5, 0.1667, 0.0706], ["C", 0.6667, 0.5, 0.0706], ["C", 0.8333, 0.8333, 0.0706], ["C", 0.6667, 1.0, 0.0706], ["C", 0.8333, 0.3333, 0.0706], ["C", 0.0, 0.6667, 0.0706], ["C", 0.0, 0.1667, 0.0706], ["Si", 0.1667, 0.5, 0.1132], ["Si", 0.3333, 0.8333, 0.1132], ["Si", 0.1667, 1.0, 0.1132], ["Si", 0.3333, 0.3333, 0.1132], ["Si", 0.5, 0.6667, 0.1132], ["Si", 0.5, 0.1667, 0.1132], ["Si", 0.6667, 0.5, 0.1132], ["Si", 0.8333, 0.8333, 0.1132], ["Si", 0.6667, 1.0, 0.1132], ["Si", 0.8333, 0.3333, 0.1132], ["Si", 0.0, 0.6667, 0.1132], ["Si", 0.0, 0.1667, 0.1132], ["C", 0.1667, 0.6667, 0.1274], ["C", 0.3333, 0.0, 0.1274], ["C", 0.1667, 0.1667, 0.1274], ["C", 0.3333, 0.5, 0.1274], ["C", 0.5, 0.8333, 0.1274], ["C", 0.5, 0.3333, 0.1274], ["C", 0.6667, 0.6667, 0.1274], ["C", 0.8333, 0.0, 0.1274], ["C", 0.6667, 0.1667, 0.1274], ["C", 0.8333, 0.5, 0.1274], ["C", 0.0, 0.8333, 0.1274], ["C", 0.0, 0.3333, 0.1274], ["Si", 0.1667, 0.6667, 0.1698], ["Si", 0.3333, 0.0, 0.1698], ["Si", 0.1667, 0.1667, 0.1698], ["Si", 0.3333, 0.5, 0.1698], ["Si", 0.5, 0.8333, 0.1698], ["Si", 0.5, 0.3333, 0.1698], ["Si", 0.6667, 0.6667, 0.1698], ["Si", 0.8333, 0.0, 0.1698], ["Si", 0.6667, 0.1667, 0.1698], ["Si", 0.8333, 0.5, 0.1698], ["Si", 0.0, 0.8333, 0.1698], ["Si", 0.0, 0.3333, 0.1698], ["C", 1.0, 0.5, 0.1838], ["C", 0.1667, 0.8333, 0.1838], ["C", 0.0, 0.0, 0.1838], ["C", 0.1667, 0.3333, 0.1838], ["C", 0.3333, 0.6667, 0.1838], ["C", 0.3333, 0.1667, 0.1838], ["C", 0.5, 0.5, 0.1838], ["C", 0.6667, 0.8333, 0.1838], ["C", 0.5, 1.0, 0.1838], ["C", 0.6667, 0.3333, 0.1838], ["C", 0.8333, 0.6667, 0.1838], ["C", 0.8333, 0.1667, 0.1838], ["Si", 1.0, 0.5, 0.2264], ["Si", 0.1667, 0.8333, 0.2264], ["Si", 0.0, 0.0, 0.2264], ["Si", 0.1667, 0.3333, 0.2264], ["Si", 0.3333, 0.6667, 0.2264], ["Si", 0.3333, 0.1667, 0.2264], ["Si", 0.5, 0.5, 0.2264], ["Si", 0.6667, 0.8333, 0.2264], ["Si", 0.5, 1.0, 0.2264], ["Si", 0.6667, 0.3333, 0.2264], ["Si", 0.8333, 0.6667, 0.2264], ["Si", 0.8333, 0.1667, 0.2264], ["C", 0.1667, 0.6667, 0.2405], ["C", 0.3333, 0.0, 0.2405], ["C", 0.1667, 0.1667, 0.2405], ["C", 0.3333, 0.5, 0.2405], ["C", 0.5, 0.8333, 0.2405], ["C", 0.5, 0.3333, 0.2405], ["C", 0.6667, 0.6667, 0.2405], ["C", 0.8333, 0.0, 0.2405], ["C", 0.6667, 0.1667, 0.2405], ["C", 0.8333, 0.5, 0.2405], ["C", 0.0, 0.8333, 0.2405], ["C", 0.0, 0.3333, 0.2405], ["H", 0.1667, 0.6667, 0.2646], ["H", 0.3333, 0.0, 0.2646], ["H", 0.1667, 0.1667, 0.2646], ["H", 0.3333, 0.5, 0.2646], ["H", 0.5, 0.8333, 0.2646], ["H", 0.5, 0.3333, 0.2646], ["H", 0.6667, 0.6667, 0.2646], ["H", 0.8333, 0.0, 0.2646], ["H", 0.6667, 0.1667, 0.2646], ["H", 0.8333, 0.5, 0.2646], ["H", 0.0, 0.8333, 0.2646], ["H", 0.0, 0.3333, 0.2646], ["O", 0.6821, 0.8433, 0.6528], ["O", 0.8484, 0.0437, 0.9126], ["O", 0.0005, 0.9849, 0.9617], ["Ta", 0.4646, 0.0163, 0.6956], ["O", 0.6352, 0.6442, 0.8621], ["O", 0.1184, 0.2811, 0.7715], ["Ge", 0.7895, 0.7085, 0.7845], ["O", 0.3896, 0.4142, 0.8355], ["O", 0.8302, 0.2637, 0.759], ["Ge", 0.9979, 0.4937, 0.8475], ["O", 0.6175, 0.3732, 0.8567], ["Ta", 0.0824, 0.8008, 0.8244], ["O", 0.5148, 0.081, 0.7588], ["O", 0.0151, 0.7395, 0.9164], ["Ge", 0.1232, 0.0862, 0.8485], ["O", 0.4706, 0.2074, 0.8097], ["O", 0.8274, 0.9828, 0.7069], ["O", 0.1555, 0.3488, 0.6518], ["O", 0.1302, 0.6435, 0.8253], ["Ge", 0.8282, 0.4912, 0.6679], ["O", 0.2559, 0.5453, 0.709], ["O", 0.684, 0.9444, 0.7607], ["O", 0.6681, 0.3214, 0.9632], ["O", 0.4916, 0.3063, 0.9137], ["O", 0.299, 0.1515, 0.8623], ["O", 0.3834, 0.4846, 0.8992], ["Ge", 0.6861, 0.0209, 0.8977], ["O", 0.1684, 0.205, 0.9157], ["Ge", 0.1414, 0.1322, 0.7729], ["O", 0.8337, 0.452, 0.7061], ["O", 0.9996, 0.3575, 0.9179], ["O", 0.8347, 0.1082, 0.8073], ["O", 0.0362, 0.1813, 0.8566], ["O", 0.3613, 0.1856, 0.6526], ["O", 0.7608, 0.7188, 0.7463], ["O", 0.6128, 0.4923, 0.6953], ["Ge", 0.3487, 0.7566, 0.8148], ["O", 0.1717, 0.3309, 0.963], ["Ge", 0.2939, 0.4803, 0.6748], ["Ge", 0.4388, 0.5558, 0.8626], ["O", 0.8648, 0.1715, 0.9651], ["O", 0.662, 0.1014, 0.7093], ["O", 0.9788, 0.49, 0.6523], ["O", 0.3489, 0.6844, 0.9625], ["O", 0.8279, 0.1468, 0.6529], ["O", 0.9576, 0.8258, 0.6983], ["O", 0.0782, 0.5129, 0.7588], ["O", 0.0023, 0.9863, 0.7546], ["O", 0.9739, 0.7569, 0.7893], ["O", 0.3203, 0.3559, 0.6971], ["Ge", 0.005, 0.8246, 0.9488], ["O", 0.2801, 0.8874, 0.8163], ["O", 0.9987, 0.3701, 0.8166], ["O", 0.3387, 0.7105, 0.7762], ["Ge", 0.8793, 0.1852, 0.8434], ["O", 0.6706, 0.3447, 0.6512], ["Ge", 0.6586, 0.3952, 0.7196], ["Ta", 0.9893, 0.5426, 0.9193], ["O", 0.5312, 0.8997, 0.8168], ["O", 0.1651, 0.849, 0.9651], ["O", 0.4887, 0.9926, 0.6546], ["O", 0.3635, 0.6516, 0.8456], ["O", 0.8332, 0.6455, 0.6523], ["O", 0.0439, 0.8989, 0.856], ["O", 0.795, 0.4519, 0.911], ["Ge", 0.4424, 0.2842, 0.8413], ["O", 0.8637, 0.3233, 0.862], ["O", 0.3352, 0.1939, 0.9625], ["O", 0.0876, 0.5739, 0.8821], ["O", 0.6559, 0.8334, 0.9641], ["O", 0.4783, 0.4874, 0.9623], ["Ge", 0.7121, 0.5526, 0.8438], ["O", 0.5033, 0.9869, 0.9636], ["O", 0.8444, 0.6839, 0.9644], ["O", 0.2779, 0.0008, 0.702], ["Ge", 0.6895, 0.9338, 0.8003], ["O", 0.337, 0.6426, 0.6538], ["Ta", 0.3547, 0.3432, 0.9327], ["Ge", 0.4524, 0.3367, 0.6778], ["O", 0.4011, 0.8423, 0.716], ["O", 0.7243, 0.0322, 0.8599], ["Ge", 0.641, 0.2948, 0.9248], ["Ge", 0.6847, 0.0988, 0.7479], ["Ta", 0.2407, 0.6622, 0.737], ["O", 0.9025, 0.6079, 0.8451], ["O", 0.1148, 0.7148, 0.7185], ["Ge", 0.8851, 0.8794, 0.7268], ["O", 0.9898, 0.0057, 0.6522], ["O", 0.4643, 0.4775, 0.6506], ["O", 0.1327, 0.0559, 0.8089], ["O", 0.0101, 0.5262, 0.962], ["Ge", 0.5062, 0.8356, 0.9482], ["Ge", 0.4748, 0.2127, 0.7712], ["Ge", 0.8336, 0.9968, 0.6679], ["O", 0.5364, 0.8543, 0.9095], ["Ge", 0.9997, 0.348, 0.7769], ["O", 0.3088, 0.181, 0.7572], ["Ge", 0.1245, 0.8415, 0.6919], ["Ta", 0.0013, 0.2011, 0.9334], ["O", 0.5122, 0.2298, 0.7032], ["O", 0.6352, 0.1453, 0.9092], ["O", 0.6197, 0.3789, 0.7576], ["O", 0.1527, 0.816, 0.6544], ["O", 0.6891, 0.5466, 0.8043], ["O", 0.7611, 0.8224, 0.808]]}, "definitions": "The barrier for holes is the channel's valence edge less the insulator's, and that for electrons is the insulator's conduction edge less the channel's. By our own rule, the glass's valence edge passes over one filled level for every 20 anions, which in oxides usually puts it 0.2 to 0.7 eV under the highest, and with nitrogen can put it further. Its conduction edge passes over up to as many empty levels that are spread over fewer than ten atoms.", "run_times": ["r²SCAN and HSE06 on the channel's crystal (8 atoms): 8 s on 16 vCPUs (Intel Xeon).", "melt, quench and vibrations of the glass with PET-MAD, 6 runs (124 atoms): 3,157 to 3,277 s each on 4 vCPUs (AMD EPYC).", "r²SCAN relaxation of the glass in the DFT code, 6 runs (124 atoms): 224 to 612 s each on 16 vCPUs (AMD EPYC).", "levels of the glass in the DFT code, once with HSE06 and twice with dielectric-dependent PBE0, 6 runs (124 atoms): 519 to 824 s each on 16 vCPUs (AMD EPYC).", "melt and quench of the insulator on the channel with PET-MAD, 10 runs (273 atoms): 649 to 1,565 s each on 16 vCPUs (AMD EPYC, Intel Xeon).", "r²SCAN relaxation of the stack in the DFT code, 10 runs (369 atoms): 189 to 391 s each on 16 vCPUs (AMD EPYC, Intel Xeon)."]}